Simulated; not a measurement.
{"molecule": "Nb(SH)3", "what": "The cross section and rate for the ionisation of tris(sulfanyl)niobium by electrons, with its polarisability, in the gas", "formula": "H3NbS3", "ligands": {"SH": "sulfanyl"}, "about": "Each species is calculated as one molecule in vacuum, in its lowest form found. Molecules are chosen to fill series, and some have never been made.", "series": ["The ions of M(SH)3, in the gas", "The ions of NbX3, in the gas", "The ions of Nb(SH)ₙ, in the gas"], "method": {"structure": "The lowest form found of the neutral, a triplet, from starts that the learned potential OrbMol-v2 proposed. It was relaxed in ωB97X-D3(BJ), in PySCF.", "cross_section": "The binary-encounter-Bethe (BEB) model of Kim and Rudd (Phys. Rev. A 50, 3954), a formula with no fitted constant, on the binding and kinetic energies of Hartree–Fock orbitals from PySCF 2.15.1. Those are in def2-TZVP. The level with the largest share (68%) of the orbital that ωB97X-D3(BJ)'s ion lacks is moved to ωB97M-V's vertical ionisation energy, as is any that lies above that, and the others keep Hartree–Fock's energies, which are often too deep. The rates depend strongly on those levels, so they're rougher than the peak. It's the total over all the ions that a collision gives, but leaves out excitation followed by autoionisation. Orbitals of like energies are listed together. Atoms beyond Ne have that basis uncontracted, and SBKJC core potentials, after Huo and Kim (Chem. Phys. Lett. 319, 576). Ionisation from those cores is left out.", "on_G₀W₀'s_levels": "The same sum, on ωB97X-D3(BJ)'s orbitals in that basis, with their binding energies from PySCF's G₀W₀ (density-fitted, by analytic continuation), and with no level moved. Each estimates a band of the photoelectron spectrum, without spin–orbit coupling, though beyond about 20 eV a real band often breaks up into satellites. Levels that DFT puts deeper than 40 eV only keep DFT's energies, and are marked so. A level's make-up is Löwdin's, in the free atoms' orbitals. Each spin has levels of its own, which only roughly stand for the ion's multiplets.", "dipole_and_polarisability": "ωB97M-V without its VV10 term, in PySCF, with all electrons in x2c-TZVPPall and diffuse functions. The polarisability is the electronic part alone, from the dipole in small static fields."}, "checks_against_measurements": ["On 1 measured peak cross section of a transition metal's compound, BEB on Hartree–Fock's levels is off by 0.30 Å² (2.0%), but that is too few to judge. BEB on G₀W₀'s levels is off by 9.7%.", "The rates, and the cross sections away from the peak, aren't checked.", "On 23 measured first photoelectron bands of transition metals' compounds (mostly closed shells), G₀W₀ is off by a mean of 0.25 eV (2.6%) and at most 0.7 eV, which passes the limit of 5% that was set beforehand. Their deeper levels aren't checked.", "On 16 measured polarisabilities (of hydrides, halides, three metallocenes and OsO4), ωB97M-V is off by a mean of 0.31 Å³ (3.6%), which passes the limit of 6% that was set beforehand, as do its trends. It had no case like this one, so this counts as unchecked."], "vertical_ionisation_energy_eV": {"ωB97M-V": 7.87, "PBE0-D3(BJ)": 7.81, "r²SCAN-D4": 7.7, "B2GP-PLYP-D3(BJ)": 7.67, "CCSD(T)": 7.79}, "Hartree–Fock_orbitals_[binding_eV,kinetic_eV,electrons]": [[9.8, 30.7, 1], [10.0, 18.2, 1], [10.3, 18.3, 1], [10.3, 41.1, 1, "moved to the ionisation energy"], [10.8, 17.6, 1], [10.8, 22.7, 1], [11.1, 18.8, 2], [11.6, 22.2, 3], [11.8, 24.8, 1], [12.3, 20.7, 1], [12.8, 27.7, 1], [15.0, 18.9, 4], [15.1, 19.4, 1], [15.5, 20.5, 1], [25.8, 13.1, 5], [26.2, 12.3, 1], [44.4, 46.5, 1], [45.9, 45.2, 2], [48.3, 45.0, 2], [49.2, 44.8, 1], [75.2, 31.1, 1], [77.6, 30.7, 1]], "BEB_cross_section_Å²": {"8 eV": 0.012, "10 eV": 0.231, "12 eV": 1.25, "15 eV": 3.86, "20 eV": 8.11, "30 eV": 13.0, "50 eV": 16.3, "70 eV": 16.5, "100 eV": 15.5, "200 eV": 11.8, "500 eV": 6.66, "1000 eV": 3.97}, "its_peak": {"eV": 63, "Å²": 16.6}, "BEB_rate_coefficient_for_Maxwellian_electrons_m³_per_s": {"kT = 2 eV": {"value": 7e-16, "with_the_methods'_highest_and_lowest_ionisation_energies": [7e-16, 7.4e-16]}, "kT = 3 eV": {"value": 5.1e-15, "with_the_methods'_highest_and_lowest_ionisation_energies": [5.1e-15, 5.2e-15]}, "kT = 5 eV": {"value": 3e-14, "with_the_methods'_highest_and_lowest_ionisation_energies": [3e-14, 3e-14]}, "kT = 10 eV": {"value": 1.4e-13, "with_the_methods'_highest_and_lowest_ionisation_energies": [1.4e-13, 1.4e-13]}}, "on_G₀W₀'s_levels": {"G₀W₀_levels_[binding_eV,kinetic_eV,electrons,make-up]": [[8.0, 43.8, 1, "84% Nb 4d"], [8.1, 35.1, 1, "67% Nb 4d"], [9.7, 18.7, 2, "96% S 3p"], [10.1, 18.2, 2, "94% S 3p"], [10.5, 20.8, 2, "86% S 3p"], [10.9, 22.9, 3, "76% S 3p"], [11.1, 22.5, 1, "72% S 3p, 24% Nb 4d"], [11.5, 21.6, 1, "80% S 3p"], [11.7, 24.2, 1, "72% S 3p, 20% Nb 4d"], [14.1, 19.1, 4, "58% S 3p, 24% H 1s"], [14.3, 19.6, 2, "53% S 3p, 24% H 1s"], [21.9, 13.4, 4, "74% S 3s"], [22.2, 12.4, 2, "69% S 3s"], [41.1, 45.6, 2, "98% Nb 4p", "DFT's"], [42.3, 45.0, 2, "98% Nb 4p", "DFT's"], [42.8, 45.0, 2, "98% Nb 4p", "DFT's"], [67.3, 31.1, 2, "98% Nb 4s", "DFT's"]], "BEB_cross_section_Å²": {"8 eV": 0.000768, "10 eV": 0.437, "12 eV": 2.05, "15 eV": 5.21, "20 eV": 9.84, "30 eV": 15.3, "50 eV": 18.6, "70 eV": 18.7, "100 eV": 17.4, "200 eV": 13.1, "500 eV": 7.33, "1000 eV": 4.36}, "its_peak": {"eV": 60, "Å²": 18.9}, "BEB_rate_coefficient_for_Maxwellian_electrons_m³_per_s": {"kT = 2 eV": 1e-15, "kT = 3 eV": 6.9e-15, "kT = 5 eV": 3.7e-14, "kT = 10 eV": 1.6e-13}, "agreement": "Its first level, at 7.99 eV, is 1% above ωB97M-V's vertical ionisation energy without its spin–orbit shift. Its peak is 14% above that on Hartree–Fock's levels, and its rate at kT = 3 eV is 35% above theirs."}, "in_ωB97M-V": {"dipole_moment_D": 1.13, "mean_polarisability_Å³": 17.2}, "atoms_in_ωB97X-D3(BJ)_Å": "Nb 0.000 0.000 0.000; S -1.225 1.904 0.602; H -0.475 2.361 1.619; S -0.173 -1.779 1.510; H -1.517 -1.689 1.552; S 2.011 0.453 -1.107; H 1.412 1.288 -1.980", "run_times": ["ωB97X-D3(BJ) relaxations of a neutral species, with its vibrations, and its single points in four functionals and with spin–orbit coupling, and its ions at that structure, its Hartree–Fock orbitals and its dipole in small fields, in PySCF (7 atoms): 1,677 s on 4 vCPUs (AMD EPYC).", "ωB97X-D3(BJ) single points of a neutral and its cation, with the neutral's Hartree–Fock orbitals and G0W0 levels, in PySCF (7 atoms): 96 s on 4 vCPUs (AMD EPYC)."]}